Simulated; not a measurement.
{"series": "The hops that limit the travel of guests with a vacancy of Ga in zinc-blende GaAs, at the charge -4", "what_changes": "the guest", "about": "These values are gathered from the members' own records, and the series may have further members that aren't given here. A pair of members is compared in the methods that have both. The methods disagree on it if two put it in opposite orders, each by more than any stated margin, and it's otherwise too close to tell if one is within that margin. Signs are counted likewise. A percentage is null where the mean size is within the margin. Agreement between methods doesn't show that they're right.", "quantities": [{"quantity": "the migration volume, in Å³", "methods_and_checks": ["Plane-wave PAW DFT, from supercells' stresses, with each method on its own lattice. This kind missed its check against measurements. The main methods missed five measured migration volumes, all small, by 93% of their mean size on average. Only one was in a host with a gap, germanium, where r²SCAN has the right sign but over twice the size. No saddle's anisotropy was checked. A migration volume can depend on the supercell's size, mostly in oxides and Ge. In r²SCAN a larger supercell changed 13 of 77 migration volumes by over 10% and 0.5 Å³, with a median of 19% among those. Ten of them were among the 32 in oxides, and two among the five in Ge."], "members": [{"member": "Be on a site of Ga paired with a vacancy of Ga", "note": "The atom that moves most is Be. The guest and the vacancy have formal charges of one sign, so the pair may not stay together. In the search this pair lay above its separated parts at every Fermi level, so it isn't bound, and would last only while they can't move.", "r²SCAN": 3.2, "HSE06": 2.7, "DD-r²SCAN": 3.0}, {"member": "Zn on a site of Ga paired with a vacancy of Ga", "note": "The atom that moves most is Ga. The guest and the vacancy have formal charges of one sign, so the pair may not stay together. In the search this pair lay above its separated parts at every Fermi level, so it isn't bound, and would last only while they can't move.", "r²SCAN": 0.4, "HSE06": 0.0, "PBEsol": 0.6}], "agreement": {"margin": 0.7, "all methods": {"on_each_member's_sign": {"agree": 1, "disagree": 0, "too_close_to_tell": 1}, "on_each_pair's_order": {"agree": 1, "disagree": 0}}, "HSE06 against r²SCAN": {"on_each_member's_sign": {"agree": 1, "disagree": 0, "too_close_to_tell": 1}, "on_each_pair's_order": {"agree": 1, "disagree": 0}, "mean_difference": -0.45, "mean_absolute_difference_as_percent_of_the_mean_size": 25.0, "mean_absolute_difference_in_changes_between_members_as_percent_of_their_mean_size": 3.6}}}]}